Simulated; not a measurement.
{"material": "amorphous SiO₂/largely crystalline HfO₂ with an oxide layer of 50% Li and 50% Ta", "family": "dipole layers between amorphous silica and largely crystalline hafnia", "design": {"dopant": "Li", "codopant": "Ta", "share": 50}, "added_cations_1e14_per_cm2": {"Li": 3.63, "Ta": 3.63}, "method": "Learned potentials made this structure. NEP89 quenched the two films, and PET-MAD relaxed them, and then, with every mass set to 25 u, melted the middle of the stack at 5000 K, held it at 3200 K for 4.5 ps, cooled it to 1400 K in 9 ps and then to 100 K, and relaxed it. r²SCAN at 500 eV (PAW, Γ point, dipole correction) then relaxed it for up to 12 steps, towards 0.12 eV/Å. Atoms tagged 0 stayed where the potentials put them, and those tagged 2 moved as one body. The undoped stacks' and crystalline oxides' values were calculated beforehand in the DFT code, with the same PAW files. A threshold shift is the vacuum step of a blank, which is the same stack with a layer of HfO₂, less this stack's.", "check_against_measurements": "This method missed its check: for six elements, differences between mean shifts were 0.32 V off, where 0.25 was allowed and predicting no change gives 0.44. That supports a large change's direction, and not its size. The other quantities are unchecked. No measured shift was compared for Li.", "limits": "There is no silicon channel, gate metal or fixed charge, and the layer was put at the interface by hand. The potentials have no explicit long-range electrostatics. PET-MAD's energies favour large dipoles more than r²SCAN's do, so it probably exaggerates differences between layers. The slab's free faces can set its gap. The melt's height is fixed by an assumed volume for each oxide, which the added thickness mostly repeats.", "note": "This is one small glass. Its step scatters from glass to glass by 0.6 to 1.2 V, depending on the layer, so only the mean of many is a prediction. A state's shares are as the DFT code divides it among the atoms, and another division would give other shares.", "zero_of_the_shifts": "The blank only adds HfO₂ to HfO₂, which should shift nothing, yet its vacuum step lies 0.26 ± 0.05 V from that of the stack with no layer, for an unknown cause. So the zero of these shifts is unsure by about that much, and those from the blank were mostly more negative than the measured ones.", "threshold_shift_of_all_cells_V": {"mean": -0.584, "standard_error": 0.069, "cells": 128, "mean_from_the_stack_with_no_layer": -0.319}, "r2SCAN": {"vacuum_step_hafnia_less_silica_eV": -0.479, "slab_gap_eV": 2.557, "highest_filled_state_shares": {"O": 0.93, "Si": 0.05, "Hf": 0.0, "Li": 0.02, "Ta": 0.0}, "lowest_empty_state_shares": {"O": 0.39, "Si": 0.0, "Hf": 0.14, "Li": 0.0, "Ta": 0.46}, "threshold_shift_V": -0.487, "largest_force_left_eV_per_angstrom": 0.084, "dopants": {"Li": {"effective_coordination_number": 2.87, "oxygen_bond_angstrom": 1.99, "share_of_its_oxygens_on_Si": 0.58, "share_of_its_oxygens_on_Hf": 0.5}, "Ta": {"effective_coordination_number": 4.74, "oxygen_bond_angstrom": 1.929, "share_of_its_oxygens_on_Si": 0.4, "share_of_its_oxygens_on_Hf": 0.75}}, "Si_O_Si_bridges": 41, "oxygens_on_one_Si": 14, "O_O_bonds": 0}, "HSE06_on_that_structure": {"vacuum_step_hafnia_less_silica_eV": -0.539, "slab_gap_eV": 3.703}, "structure_from_the_learned_potentials": {"cell_angstrom": [10.5, 10.5, 29.0], "elements": "O Si Si Si O O O Si O O O O O O O Si O O Si Si O O Si O O Si O O Si O Si O Si O Si O O O Si O O O O O Si Si O O O Si O O O O Si O O Si O O O O O Si O Si O Si Si Si O O O O Hf O O O Hf Hf O Hf O Hf Hf O O Hf O O O O Hf O O O O Hf Hf O O O Hf O O Hf O O O O Hf O Hf Hf O O Hf Hf Hf O O O O O O O O O Hf O O Hf Hf Hf Hf O O O O Hf O O O O O O O Li O O O Li Ta O O Li O O Ta O O Ta Ta Li", "tags": "00010101100101010011101101110001011110000001000010010101011110101100010112121211111222221212111212222222112122211212121121221211112122121122211111111111111111111111", "positions_angstrom": [[7.743, 0.365, 5.749], [9.655, 6.299, 8.368], [7.18, 1.645, 6.624], [9.247, 8.209, 13.399], [1.966, 5.513, 5.951], [2.744, 4.046, 9.857], [10.245, 7.582, 7.583], [1.81, 9.368, 10.451], [0.823, 10.488, 11.143], [6.762, 8.245, 5.555], [7.498, 1.3, 8.202], [9.596, 1.67, 12.529], [8.402, 5.485, 7.718], [5.59, 9.582, 12.425], [0.429, 5.288, 8.29], [8.427, 2.604, 11.797], [3.124, 0.401, 6.976], [3.268, 7.054, 7.714], [0.334, 9.466, 15.228], [1.91, 4.037, 11.214], [6.57, 7.493, 11.106], [9.973, 4.476, 5.998], [5.23, 6.584, 11.331], [4.272, 7.348, 12.39], [5.882, 6.712, 7.542], [0.127, 6.71, 11.123], [8.075, 9.024, 12.625], [7.226, 9.931, 10.284], [1.796, 0.036, 7.846], [5.55, 1.588, 6.425], [4.544, 6.226, 8.3], [1.075, 7.931, 10.723], [3.195, 3.532, 8.392], [9.423, 6.503, 9.972], [3.025, 4.256, 14.078], [4.231, 1.202, 13.134], [0.926, 5.328, 11.3], [1.057, 1.199, 8.74], [6.973, 10.341, 8.751], [4.412, 6.795, 5.416], [4.245, 4.676, 7.918], [9.366, 8.758, 5.564], [4.045, 2.17, 8.501], [8.87, 2.427, 16.172], [7.913, 9.271, 6.144], [8.308, 4.665, 6.32], [7.144, 5.593, 5.517], [2.264, 9.379, 8.891], [2.933, 4.05, 12.473], [2.872, 6.86, 6.136], [5.365, 10.351, 8.393], [4.572, 6.42, 9.89], [7.734, 9.245, 7.793], [3.223, 9.445, 11.238], [6.051, 6.814, 5.93], [1.041, 2.672, 11.182], [7.751, 3.126, 6.294], [6.89, 9.002, 11.55], [7.112, 1.668, 11.967], [3.237, 9.364, 13.89], [9.768, 7.003, 12.461], [1.903, 3.441, 7.38], [8.8, 7.633, 14.851], [0.908, 4.65, 6.857], [8.835, 3.138, 10.373], [3.986, 8.952, 12.554], [0.64, 10.018, 6.875], [0.274, 8.526, 6.383], [4.538, 0.976, 7.543], [0.636, 1.337, 12.011], [1.712, 7.989, 5.746], [8.064, 3.971, 12.723], [9.509, 3.585, 18.802], [2.297, 5.803, 21.763], [2.107, 2.216, 19.164], [10.27, 2.308, 21.557], [1.098, 5.791, 17.982], [2.298, 9.304, 21.766], [5.399, 2.276, 19.37], [5.092, 5.953, 16.29], [9.605, 10.199, 15.964], [2.975, 5.392, 18.88], [1.134, 0.56, 19.848], [3.763, 9.302, 23.164], [6.428, 0.559, 22.062], [7.543, 2.31, 21.764], [5.015, 5.808, 21.579], [6.428, 7.557, 22.062], [1.528, 0.053, 15.541], [5.058, 0.556, 23.536], [5.731, 5.174, 11.92], [7.873, 4.059, 23.58], [7.279, 9.493, 19.363], [1.314, 4.204, 19.93], [3.748, 3.692, 19.348], [7.54, 9.309, 21.767], [6.129, 2.847, 14.346], [3.763, 2.302, 23.164], [9.02, 2.308, 23.144], [10.312, 7.558, 23.511], [7.872, 0.56, 23.579], [10.268, 5.807, 21.556], [3.762, 5.802, 23.161], [5.015, 9.308, 21.58], [0.724, 7.421, 19.942], [0.372, 9.26, 19.149], [2.615, 7.552, 23.58], [9.022, 10.208, 18.751], [2.615, 4.053, 23.579], [5.058, 7.554, 23.537], [1.183, 0.553, 22.044], [6.406, 4.039, 19.947], [1.169, 4.513, 16.449], [1.183, 4.052, 22.042], [4.021, 0.186, 15.92], [2.615, 0.552, 23.584], [2.831, 8.978, 16.298], [9.02, 5.806, 23.144], [6.145, 1.017, 13.523], [9.626, 7.891, 17.706], [10.313, 4.054, 23.512], [6.855, 7.104, 17.088], [10.31, 0.557, 23.512], [5.058, 4.056, 23.538], [6.794, 7.64, 19.95], [5.016, 2.309, 21.581], [1.668, 4.963, 14.583], [6.822, 5.718, 14.889], [6.465, 5.852, 19.124], [3.796, 1.304, 18.779], [2.298, 2.301, 21.766], [10.264, 5.533, 19.474], [1.182, 7.554, 22.042], [9.019, 9.307, 23.144], [8.015, 0.568, 16.783], [7.542, 5.808, 21.765], [9.498, 5.06, 16.336], [6.347, 0.594, 20.006], [7.873, 7.557, 23.578], [6.428, 4.058, 22.062], [10.268, 9.307, 21.557], [4.397, 7.767, 16.023], [6.631, 9.82, 17.584], [6.449, 4.605, 17.329], [10.395, 9.32, 13.662], [4.448, 5.01, 14.424], [1.992, 9.122, 18.053], [8.284, 4.902, 10.622], [1.1, 8.118, 15.658], [1.405, 1.307, 13.405], [3.043, 2.853, 14.94], [5.654, 9.428, 16.072], [3.002, 0.992, 14.526], [1.446, 2.822, 17.396], [7.071, 2.13, 17.96], [9.961, 1.575, 14.642], [8.433, 5.726, 18.544], [3.204, 5.06, 16.887], [8.234, 3.653, 17.489], [6.969, 0.206, 15.11], [4.653, 6.376, 18.47], [8.642, 6.84, 16.608], [6.42, 4.506, 13.599], [10.325, 2.351, 9.322]]}, "structure_after_r2SCAN": {"cell_angstrom": [10.5, 10.5, 29.0], "elements": "O Si Si Si O O O Si O O O O O O O Si O O Si Si O O Si O O Si O O Si O Si O Si O Si O O O Si O O O O O Si Si O O O Si O O O O Si O O Si O O O O O Si O Si O Si Si Si O O O O Hf O O O Hf Hf O Hf O Hf Hf O O Hf O O O O Hf O O O O Hf Hf O O O Hf O O Hf O O O O Hf O Hf Hf O O Hf Hf Hf O O O O O O O O O Hf O O Hf Hf Hf Hf O O O O Hf O O O O O O O Li O O O Li Ta O O Li O O Ta O O Ta Ta Li", "tags": "00010101100101010011101101110001011110000001000010010101011110101100010112121211111222221212111212222222112122211212121121221211112122121122211111111111111111111111", "positions_angstrom": [[7.743, 0.365, 5.749], [9.655, 6.299, 8.368], [7.18, 1.645, 6.624], [9.367, 8.188, 13.422], [1.966, 5.513, 5.951], [2.77, 4.069, 9.85], [10.245, 7.582, 7.583], [1.886, 9.324, 10.46], [0.932, 10.454, 11.157], [6.762, 8.245, 5.555], [7.498, 1.3, 8.202], [9.723, 1.619, 12.537], [8.402, 5.485, 7.718], [5.688, 9.57, 12.437], [0.429, 5.288, 8.29], [8.528, 2.518, 11.817], [3.124, 0.401, 6.976], [3.268, 7.054, 7.714], [0.574, 9.396, 15.187], [1.97, 4.037, 11.222], [6.66, 7.521, 11.058], [9.973, 4.476, 5.998], [5.355, 6.569, 11.304], [4.402, 7.309, 12.387], [5.882, 6.712, 7.542], [0.172, 6.686, 11.118], [8.176, 8.995, 12.645], [7.279, 9.951, 10.282], [1.796, 0.036, 7.846], [5.55, 1.588, 6.425], [4.544, 6.226, 8.3], [1.143, 7.889, 10.72], [3.195, 3.532, 8.392], [9.456, 6.489, 9.977], [3.177, 4.337, 14.047], [4.33, 1.249, 13.124], [0.94, 5.289, 11.302], [1.057, 1.199, 8.74], [6.973, 10.341, 8.751], [4.412, 6.795, 5.416], [4.245, 4.676, 7.918], [9.366, 8.758, 5.564], [4.045, 2.17, 8.501], [9.229, 2.379, 16.176], [7.913, 9.271, 6.144], [8.308, 4.665, 6.32], [7.144, 5.593, 5.517], [2.264, 9.379, 8.891], [3.025, 4.102, 12.452], [2.872, 6.86, 6.136], [5.365, 10.351, 8.393], [4.631, 6.417, 9.889], [7.734, 9.245, 7.793], [3.32, 9.376, 11.219], [6.051, 6.814, 5.93], [1.15, 2.65, 11.209], [7.751, 3.126, 6.294], [6.992, 9.01, 11.559], [7.235, 1.564, 12.055], [3.375, 9.338, 13.875], [9.828, 6.975, 12.461], [1.903, 3.441, 7.38], [9.001, 7.596, 14.888], [0.908, 4.65, 6.857], [8.884, 3.035, 10.371], [4.104, 8.911, 12.535], [0.64, 10.018, 6.875], [0.274, 8.526, 6.383], [4.538, 0.976, 7.543], [0.76, 1.304, 12.017], [1.712, 7.989, 5.746], [8.188, 3.906, 12.698], [9.931, 3.496, 18.808], [2.858, 5.684, 21.76], [2.581, 2.103, 19.182], [10.831, 2.188, 21.553], [1.434, 5.617, 17.952], [2.859, 9.184, 21.762], [5.859, 2.172, 19.41], [5.407, 5.894, 16.325], [9.856, 10.096, 15.959], [3.333, 5.281, 18.875], [1.657, 0.423, 19.862], [4.325, 9.183, 23.16], [6.989, 0.44, 22.058], [8.104, 2.191, 21.761], [5.577, 5.689, 21.576], [6.989, 7.438, 22.058], [1.744, 0.009, 15.519], [5.62, 0.437, 23.533], [5.918, 5.172, 11.868], [8.435, 3.94, 23.577], [7.752, 9.374, 19.369], [1.761, 4.102, 19.931], [4.201, 3.617, 19.362], [8.102, 9.189, 21.763], [6.273, 2.828, 14.368], [4.325, 2.182, 23.16], [9.582, 2.188, 23.141], [10.874, 7.438, 23.508], [8.433, 0.441, 23.576], [10.83, 5.687, 21.553], [4.324, 5.683, 23.158], [5.576, 9.188, 21.577], [1.288, 7.28, 19.916], [0.832, 9.15, 19.186], [3.177, 7.432, 23.576], [9.494, 10.09, 18.824], [3.177, 3.933, 23.576], [5.62, 7.434, 23.533], [1.745, 0.433, 22.041], [6.927, 3.923, 19.932], [1.521, 4.348, 16.436], [1.745, 3.933, 22.038], [4.289, 0.19, 15.807], [3.176, 0.433, 23.581], [3.117, 8.91, 16.172], [9.582, 5.687, 23.14], [6.239, 0.988, 13.61], [10.002, 7.776, 17.757], [10.875, 3.935, 23.509], [7.201, 6.987, 17.139], [10.872, 0.438, 23.508], [5.62, 3.937, 23.534], [7.292, 7.51, 19.953], [5.578, 2.19, 21.577], [1.91, 5.125, 14.631], [7.026, 5.672, 14.858], [6.823, 5.756, 19.136], [4.272, 1.203, 18.791], [2.859, 2.182, 21.762], [10.667, 5.4, 19.489], [1.744, 7.434, 22.038], [9.58, 9.187, 23.141], [8.323, 0.52, 16.762], [8.104, 5.688, 21.761], [9.826, 4.978, 16.324], [6.86, 0.496, 20.008], [8.435, 7.438, 23.575], [6.989, 3.939, 22.059], [10.83, 9.188, 21.553], [4.717, 7.716, 16.022], [7.06, 9.705, 17.601], [6.8, 4.515, 17.332], [10.556, 9.27, 13.638], [4.647, 4.986, 14.372], [2.353, 9.052, 17.952], [8.353, 4.805, 10.686], [1.371, 8.059, 15.58], [1.531, 1.272, 13.41], [3.065, 2.93, 14.93], [5.96, 9.416, 16.147], [3.145, 1.037, 14.536], [1.882, 2.686, 17.443], [7.46, 2.042, 17.975], [10.143, 1.535, 14.593], [8.815, 5.607, 18.547], [3.57, 4.955, 16.889], [8.601, 3.59, 17.531], [7.211, 0.227, 15.141], [5.004, 6.293, 18.491], [8.998, 6.754, 16.65], [6.552, 4.482, 13.584], [10.331, 2.315, 9.324]]}, "run_times": ["melt and quench of 2 cells with the learned potential PET-MAD, 64 runs (164 atoms): 1,994 to 6,087 s each on 4 vCPUs (AMD EPYC, Intel Xeon).", "r²SCAN relaxation, 128 runs (164 atoms): 133 to 857 s each on 16 vCPUs (AMD EPYC, Intel Xeon).", "HSE06 single point, 4 runs (164 atoms): 592 to 781 s each on 16 vCPUs (AMD EPYC, Intel Xeon)."]}